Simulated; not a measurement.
{"formula": "Sc2RuZn3", "space_group": "R-3m", "property": "optical response and colour of a metal", "method": {"name": "r²SCAN", "program": "dft", "known_error": "In our tests on 21 metals, its reflectance near 633 nm missed the measured one by 4 percentage points in the median, but by 19 to 28 in copper, TiN and AuAl₂, and in an earlier test by 38 in VN."}, "notes": ["The spectrum is that of independent particles, without local fields or spin–orbit coupling. The free electrons' damping isn't calculated, but taken as 0.1 eV. The transitions between bands are smeared by 0.1 eV, and their lifetimes, which would smooth peaks and dips, are left out.", "A reflectance is a flat surface's at normal incidence, and the colour is that of its mirror reflection in daylight. They and ε are means over polarisations. The film is free-standing and has that mean ε, and the sunlight is AM1.5G. The sphere is far smaller than the wavelength, and a value for a range is a mean over photon energy. The dip is the lowest clear local minimum from 390 to 750 nm, and its place is only rough.", "The lowest plasmon is taken as the first energy at which ε₁ rises through zero with an ε₂ under 2, or under 5 if that zero is sharp. The strongest peak of energy loss can lie far higher. Over 8 eV ε₁ often grazes zero, so the plasmon can be many eV wide, and another zero could have counted. Its energy hasn't been tested against measurement."], "values": {"unscreened_plasma_energy_of_free_electrons_eV": 4.58, "least_unscreened_plasma_energy_over_polarisations_eV": 3.92, "polarisation_of_plasmon_and_onset": "across c", "lowest_plasmon_eV": 14.48, "interband_onset_eV": null, "reflectance_percent": {"450 nm": 58, "550 nm": 55, "633 nm": 53, "650 nm": 52}, "permittivity_at_633_nm": {"ε1": 1.8, "ε2": 22}, "dip_in_reflectance": {"wavelength_nm": 670, "reflectance_percent": 51}, "interband_ε2": {"0.5 eV": 60, "0.75 eV": 35, "1 eV": 26, "1.25 eV": 22, "1.5 eV": 22, "2 eV": 22, "3 eV": 12, "5 eV": 6.6}, "colour_CIELAB": {"L*": 79, "a*": -2, "b*": -2, "C*": 3}, "sunlight_absorbed_by_an_opaque_piece_percent": 40, "daylight_through_a_10_nm_film_percent": 21, "width_of_hyperbolic_range_eV": 0.0, "absorption_of_a_small_sphere_in_water_um2_per_um3": {"400 to 700 nm": 15, "700 to 1350 nm": 6.2}, "mean_interband_ε2_from_800_to_2500_nm": 30}, "structure": {"cell": {"a": 5.074, "c": 13.049}, "sites": [["Sc", "6c", 0, 0, 0.3729], ["Ru", "3a", 0, 0, 0], ["Zn", "9d", 0.5, 0, 0.5]], "relaxed_in": "r²SCAN", "starting_structure": "a calculated one from the Alexandria database"}, "ground_state": {"method": "r²SCAN", "program": "dft", "energy_above_hull_meV_per_atom": 6, "magnetic_order": "none"}, "notes_on_the_results": {"notes": ["The free electrons' plasma energy is 4.58 eV (4.9 across c and 3.9 along c). The plasmon is given for light polarised across c, where the crystal conducts best. That polarisation's ε₁ first rises through zero at 1.78 eV, but with an ε₂ of 16 that is too damped to count as a plasmon. The lowest zero that is sharp, or has little loss, is the plasmon at 14.48 eV.", "For light polarised across c, the ε₂ of the transitions between bands is already over 1 at 0.3 eV, the lowest energy that is looked at, so no onset is given. A clear window, in which it stays under 1 just above the plasmon, is looked for only where the plasmon lies under 5 eV.", "At 633 nm, depending on the polarisation, it reflects 50% across c and 59% along c, a contrast of 9 points.", "Between 0.5 and 5 eV, a small sphere of it in water absorbs with its most prominent peak at 4.30 eV, where its cross-section for each volume is 72 μm² per μm³ and ε is −2.5 + 4.8i for the polarisation that absorbs most. The sphere's plasmon needs ε₁ near −3.5 and a small ε₂.", "From 4.76 eV to 5.46 eV, ε₁ is negative for one polarisation and positive for another, and that is the widest of several such stretches. But to count as hyperbolic it has to be larger in size than ε₂ in both, and no such range is 0.05 eV wide. Within that stretch it comes nearest at 5.12 eV, where ε is −0.83 + 7.2i across c and 1.2 + 5.1i along c."]}, "run_times": {"this_property": ["r²SCAN single point with independent-particle optics (6 atoms, 9×9×9 k-mesh, 45 empty bands, k·p interpolation between the k-points): 8.5 min on 4 vCPUs (AMD EPYC)."]}}